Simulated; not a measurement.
{"formula": "ErNiSb", "space_group": "F-43m", "property": "dielectric response", "method": {"name": "r²SCAN perturbation theory, at 0 K", "program": "our DFT code", "known_error": "In our tests against measurements, in r²SCAN, electronic permittivities over 5, in transition metals' compounds, were typically 16% too high (12 crystals), and static ones under 20 in those compounds were 13% off (10, mostly measured at room temperature), but no tested crystal had 4f in the core without being an oxide."}, "notes": ["In our tests on crystals that have gaps under 1.5 eV and no Pb or Bi, the electronic permittivity was up to 40% off.", "The indices and the reflectance, at normal incidence, hold well below the gap and above the vibrations, and the polarisability is by Clausius and Mossotti's relation.", "The listed frequencies are harmonic, at Γ and transverse, with each degenerate set given once. Stability away from Γ wasn't calculated.", "The static permittivity is for a cell that keeps its shape, so it leaves out any part from a piezoelectric strain.", "The values leave out spin–orbit coupling.", "The remaining notes are on the crystal's structure and ground state.", "Er is calculated as trivalent, with its 4f electrons held in the core, so their moment and levels are left out. Its PAW file is pslibrary's, regenerated with an added f projector that was set by agreement with VASP.", "The ground state's values with spin–orbit coupling are our DFT code's without it, plus the changes that VASP finds in r²SCAN, since our DFT code can't add it with our PAW files that hold 4f electrons in the core."], "caution": "Some of these results are doubtful; see the notes after them.", "values": {"static_permittivity": 19.6, "electronic_permittivity": 16.6, "ionic_permittivity": 2.97, "refractive_index": 4.07, "principal_refractive_indices": [4.074, 4.074, 4.074], "birefringence": 0.0, "reflectance_below_the_gap": 0.367, "electronic_polarisability_Å3_per_formula_unit": 12.3, "static_permittivity_tensor": [[19.6, 0, 0], [0, 19.6, 0], [0, 0, 19.6]], "electronic_permittivity_tensor": [[16.6, 0, 0], [0, 16.6, 0], [0, 0, 16.6]], "born_charges_e": [{"site": "Er", "mean": 2.12}, {"site": "Ni", "mean": -2.3}, {"site": "Sb", "mean": 0.18}], "infrared_active_frequencies_cm-1": [162, 180], "permittivity_that_each_adds": [0.32, 2.65], "other_optical_frequencies_cm-1": [], "highest_polar_longitudinal_frequency_cm-1": 194}, "structure": {"cell": {"a": 6.268}, "sites": [["Er", "4a", 0, 0, 0], ["Ni", "4c", 0.25, 0.25, 0.25], ["Sb", "4b", 0.5, 0.5, 0.5]], "relaxed_in": "r²SCAN", "starting_structure": "a measured one from the Crystallography Open Database"}, "ground_state": {"method": "r²SCAN", "program": "our DFT code", "energy_above_hull_meV_per_atom": 0, "magnetic_order_without_4f_moments": "none"}, "notes_on_the_results": {"notes": ["The k-mesh may be coarse for the vibrations. It wasn't refined further, since a small error in their forces would change the static permittivity by under 4%.", "The least direct gap is only 1.32 eV in r²SCAN, whose gaps are usually too narrow, so the electronic permittivity and the figures that grow with it may be too large. In our tests r²SCAN's ε∞ was 7% above measurement in GaAs, but 29% in Cu₂O, whose band edge has d states.", "Of the 2.97 that the ions add to the mean permittivity, 2.65 comes from the vibration at 180 cm⁻¹ (kinetic energy 83% Ni) and 0.32 from that at 162 cm⁻¹ (57% Sb and 43% Er). The polar vibrations' mean frequency, weighted by what each adds and taken over inverse squares, is 177 cm⁻¹.", "The lowest optical vibration's kinetic energy is 57% Sb and 43% Er, and the highest one's 83% Ni.", "The remaining notes are on the crystal's structure and ground state.", "Without spin–orbit coupling, a narrow gap in r²SCAN of a compound of Sb, Te, Hg or Tl can be too wide as well as too narrow."]}, "run_times": {"this_property": ["Our DFT code, r²SCAN DFPT Γ-point phonons, permittivity and Born charges with their ground state (3 atoms, 7×7×7 k-mesh, 10×10×10 non-uniform k-mesh for the field's response in a reduced basis): 1.9 min on 4 vCPUs (AMD EPYC)."]}}